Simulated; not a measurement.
{"formula": "KAlVF6", "space_group": "Imma", "property": "magnetic ground state among collinear orders", "method": {"name": "r²SCAN+U (U = 1 eV on V)", "program": "dft", "known_error": "On oxides and halides with a U in our tests, it told rightly whether a magnet has a net moment or is an antiferromagnet in 158 of 184, missed measured ordered moments by 0.3 μB on average, and gave an order to 10 of 11 that really have none. Its competing phases and elements may have used any of our builds. Put on one zero, their energies agreed within 0.13 meV per atom in nine of ten, but about one magnetic run in fifty ended in another state."}, "notes": ["The moments are spins alone, and a site's is that within a sphere whose radius is about 0.4 of its atom's shortest bond.", "In our tests on five chlorides and bromides, the gap in r²SCAN with a U was up to 1.5 eV too narrow. We have tested no fluoride, whose gap may be several eV too narrow."], "caution": "Some of these results are doubtful; see the notes after them.", "structure": {"cell": {"a": 7.093, "b": 7.11, "c": 9.947}, "sites": [["K", "4e", 0, 0.25, 0.6211], ["Al", "4c", 0.25, 0.25, 0.25], ["V", "4a", 0, 0, 0], ["F", "4e", 0, 0.25, 0.2793], ["F", "4e", 0, 0.25, 0.8949], ["F", "16j", 0.2277, 0.0714, 0.1239]], "relaxed_in": "r²SCAN+U (U = 1 eV on V)", "starting_structure": "a calculated one from the Alexandria database"}, "values": {"magnetic_order": "antiferromagnetic", "kind_of_order_is_decided_in_this_method": true, "net_moment_μB_per_formula_unit": 0.0, "site_moments_μB": {"V": [2.25, -2.25]}, "list_of_orders": [{"order": "spins opposed in all of the V–V pairs at 3.57 Å, none at 6.10 Å and none at 7.09 Å", "energy_meV_per_magnetic_atom": -5.8}, {"order": "spins opposed in all of the V–V pairs at 3.57 Å, half at 6.10 Å and all at 7.09 Å", "energy_meV_per_magnetic_atom": -5.8}, {"order": "the ground state's order (spins opposed in all of the V–V pairs at 3.57 Å, all at 6.10 Å and none at 7.09 Å)", "energy_meV_per_magnetic_atom": -5.8}, {"order": "spins opposed in half of the V–V pairs at 3.57 Å, half at 6.10 Å and none at 7.09 Å", "energy_meV_per_magnetic_atom": -2.9}, {"order": "parallel spins", "energy_meV_per_magnetic_atom": 0}]}, "ground_state": {"method": "r²SCAN+U", "program": "dft", "energy_above_hull_meV_per_atom": 7}, "notes_on_the_results": {"notes": ["By their coarse meshes of k-points, the list's energies can be several meV off.", "Spins are opposed in all of the V–V pairs at 3.56 Å. The spins form alternating (011) layers, 2.9 Å apart.", "This is the lowest state found from ten collinear starts. The list's distances and energies, per V, are from rougher runs with fewer k-points, on the structure relaxed from parallel spins. With the two compared states relaxed and with the full k-points, this state lies 6.5 meV per V below parallel spins. The list leaves out further states, from −2.9 up."]}}